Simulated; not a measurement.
{"formula": "Ca2MgN2", "space_group": "P2_1/c", "property": "effective masses", "method": {"name": "r²SCAN without spin–orbit coupling or phonons, as the bare bands' conductivity masses, averaged over each edge's carriers at 300 K", "program": "The DFT code and BoltzTraP2 26.3.1", "known_error": "In our tests against HSE06 with spin–orbit coupling, r²SCAN's mean masses were 8% off for the electrons of 12 semiconductors and 13% off for the holes of nine, which were mostly too light."}, "notes": ["A carrier's mass is the harmonic mean over directions.", "The distance to the next band is the least at one k-point, among the states within 0.1 eV of the edge.", "The remaining notes are on the crystal's structure and ground state.", "The gap in r²SCAN is typically 20 to 30% too narrow, by our tests."], "values": {"electron_mass_mₑ": 0.31, "electron_masses_by_direction_mₑ": {"at 16° from a": 0.25, "along b": 0.33, "at 16° from the normal to the ab plane": 0.38}, "electron_density_of_states_mass_mₑ": 0.3, "effective_density_of_conduction_states_at_300_K_per_cm3": 4.2e+18, "conduction_bottom_at": "Γ", "distance_to_the_next_conduction_band_eV": 1.14, "hole_mass_mₑ": 1.5, "hole_masses_by_direction_mₑ": {"along [101]": 0.61, "along b": 5.4, "along [10−1]": 5.4}, "hole_density_of_states_mass_mₑ": 2.4, "effective_density_of_valence_states_at_300_K_per_cm3": 9.3e+19, "valence_top_at": "Γ", "distance_to_the_next_valence_band_eV": 0.05}, "structure": {"cell": {"a": 6.273, "b": 8.143, "c": 6.187, "beta": 97.3}, "sites": [["Ca", "4e", 0.0682, 0.1326, 0.1973], ["Ca", "4e", 0.3343, 0.6326, 0.9464], ["Mg", "4e", 0.3732, 0.1132, 0.8865], ["N", "4e", 0.2715, 0.5938, 0.558], ["N", "4e", 0.2793, 0.1577, 0.5504]], "relaxed_in": "r²SCAN", "starting_structure": "a calculated one from the Materials Project"}, "ground_state": {"method": "r²SCAN", "program": "dft", "energy_above_hull_meV_per_atom": 61, "magnetic_order": "none"}, "run_times": {"this_property": ["r²SCAN single point with band energies, 6 runs (20 atoms, 36 k-points): from 11 s (bands at 58 k-points) to 23 s (bands at 259 k-points) on 16 vCPUs (AMD EPYC), summing to 1.8 min.", "BoltzTraP2, band interpolation and Boltzmann transport (20 atoms, 8 bands, 723 irreducible k-points): 23 s on 4 vCPUs (AMD EPYC).", "Together these used 31 vCPU-minutes."]}}